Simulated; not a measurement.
{"material": "amorphous SiO₂/largely crystalline HfO₂ with an oxide layer of 50% Ca and 50% Pb", "family": "dipole layers between amorphous silica and largely crystalline hafnia", "design": {"dopant": "Ca", "codopant": "Pb", "share": 50}, "added_cations_1e14_per_cm2": {"Ca": 3.63, "Pb": 3.63}, "method": "Learned potentials made this structure. NEP89 quenched the two films, and PET-MAD relaxed them, and then, with every mass set to 25 u, melted the middle of the stack at 5000 K, held it at 3200 K for 4.5 ps, cooled it to 1400 K in 9 ps and then to 100 K, and relaxed it. r²SCAN at 500 eV (PAW, Γ point, dipole correction) then relaxed it for up to 12 steps, towards 0.12 eV/Å. Atoms tagged 0 stayed where the potentials put them, and those tagged 2 moved as one body. The undoped stacks' and crystalline oxides' values were calculated beforehand in the DFT code, with the same PAW files. A threshold shift is the vacuum step of a blank, which is the same stack with a layer of HfO₂, less this stack's.", "check_against_measurements": "This method missed its check: for six elements, differences between mean shifts were 0.32 V off, where 0.25 was allowed and predicting no change gives 0.44. That supports a large change's direction, and not its size. The other quantities are unchecked. No measured shift was compared for Ca. No measured shift was compared for Pb.", "limits": "There is no silicon channel, gate metal or fixed charge, and the layer was put at the interface by hand. The potentials have no explicit long-range electrostatics. PET-MAD's energies favour large dipoles more than r²SCAN's do, so it probably exaggerates differences between layers. The slab's free faces can set its gap. The melt's height is fixed by an assumed volume for each oxide, which the added thickness mostly repeats.", "note": "This is one small glass. Its step scatters from glass to glass by 0.6 to 1.2 V, depending on the layer, so only the mean of many is a prediction. A state's shares are as the DFT code divides it among the atoms, and another division would give other shares.", "zero_of_the_shifts": "The blank only adds HfO₂ to HfO₂, which should shift nothing, yet its vacuum step lies 0.26 ± 0.05 V from that of the stack with no layer, for an unknown cause. So the zero of these shifts is unsure by about that much, and those from the blank were mostly more negative than the measured ones.", "threshold_shift_of_all_cells_V": {"mean": -0.841, "standard_error": 0.073, "cells": 128, "mean_from_the_stack_with_no_layer": -0.576}, "r2SCAN": {"vacuum_step_hafnia_less_silica_eV": -1.631, "slab_gap_eV": 3.472, "highest_filled_state_shares": {"Si": 0.01, "O": 0.83, "Hf": 0.02, "Pb": 0.14, "Ca": 0.01}, "lowest_empty_state_shares": {"Si": 0.0, "O": 0.4, "Hf": 0.59, "Pb": 0.01, "Ca": 0.0}, "threshold_shift_V": -0.391, "largest_force_left_eV_per_angstrom": 0.798, "dopants": {"Ca": {"effective_coordination_number": 5.51, "oxygen_bond_angstrom": 2.39, "share_of_its_oxygens_on_Si": 0.61, "share_of_its_oxygens_on_Hf": 0.5}, "Pb": {"effective_coordination_number": 2.91, "oxygen_bond_angstrom": 2.289, "share_of_its_oxygens_on_Si": 0.9, "share_of_its_oxygens_on_Hf": 0.2}}, "Si_O_Si_bridges": 38, "oxygens_on_one_Si": 20, "O_O_bonds": 0}, "structure_from_the_learned_potentials": {"cell_angstrom": [10.5, 10.5, 29.0], "elements": "Si O Si O Si O Si Si O O O Si O Si O O O Si O O O O Si O Si O O O O Si O O O O O O Si Si Si Si Si O O O O O Si O O O O O O O O O Si O O O Si Si O O O Si O Si O O Si Si O O Hf Hf O O Hf O Hf O O O O Hf Hf O Hf O Hf O O Hf O O O O O Hf O Hf O O O O Hf O O O O Hf O O Hf O O Hf Hf O O Hf O Hf Hf O Hf O O O Hf O O O Hf O O O O O O Hf Hf O Pb Pb Ca Ca O O O Ca Ca Pb O O O Pb O O", "tags": "0101000011111101111111011001100100101110100001111000001000010100110100101212211221211221122211122111212111112212111122111222121212212212221212221111111111111111", "positions_angstrom": [[3.743, 9.258, 7.23], [7.708, 2.95, 15.051], [0.996, 9.025, 6.389], [4.096, 4.106, 10.708], [5.669, 6.847, 7.396], [3.729, 0.395, 7.444], [1.188, 6.043, 6.069], [9.689, 3.949, 5.838], [8.81, 0.659, 13.158], [4.522, 7.155, 13.516], [1.583, 1.249, 12.443], [8.708, 1.198, 9.29], [1.241, 7.536, 10.137], [0.847, 6.181, 10.992], [6.398, 7.084, 8.821], [7.049, 4.694, 9.765], [8.019, 3.819, 12.12], [8.8, 6.708, 16.576], [0.35, 4.956, 9.978], [8.85, 0.123, 10.497], [8.788, 5.069, 16.219], [6.134, 2.463, 10.738], [3.985, 4.706, 6.191], [8.933, 8.689, 12.398], [7.683, 3.839, 16.374], [5.349, 4.508, 5.265], [6.988, 3.467, 7.098], [8.767, 2.647, 10.058], [3.345, 9.802, 12.236], [10.188, 5.199, 8.503], [9.614, 4.097, 7.465], [6.665, 9.936, 11.922], [8.946, 6.193, 8.788], [3.477, 3.138, 6.429], [2.046, 5.798, 11.956], [4.702, 2.614, 8.511], [7.434, 3.415, 10.689], [8.635, 7.099, 12.324], [4.602, 2.709, 10.158], [4.295, 1.884, 7.126], [2.747, 4.47, 16.391], [2.595, 9.152, 6.081], [4.532, 5.652, 7.441], [8.241, 4.316, 5.132], [0.747, 9.041, 7.999], [3.665, 1.473, 10.672], [2.601, 0.502, 11.409], [7.656, 6.873, 11.049], [10.114, 6.434, 12.035], [8.18, 1.117, 6.094], [0.695, 7.567, 5.722], [9.844, 1.242, 8.104], [0.072, 10.287, 5.9], [0.232, 5.026, 5.252], [1.733, 10.174, 10.238], [2.716, 5.594, 5.665], [6.854, 4.629, 5.947], [5.634, 1.477, 6.314], [7.288, 1.22, 8.505], [0.408, 3.286, 13.991], [9.772, 1.103, 6.452], [8.243, 10.147, 12.025], [5.046, 8.304, 6.893], [3.22, 8.6, 8.623], [7.35, 7.396, 16.71], [7.54, 6.22, 9.588], [6.85, 6.189, 6.457], [1.722, 8.852, 9.295], [0.929, 5.877, 7.68], [10.278, 2.436, 5.654], [3.705, 7.024, 14.917], [7.044, 1.832, 7.009], [4.917, 6.831, 18.418], [3.172, 3.142, 21.855], [1.448, 1.857, 14.827], [1.924, 6.634, 23.441], [6.027, 4.888, 23.865], [0.138, 1.608, 16.325], [3.089, 10.255, 19.685], [0.777, 4.884, 23.868], [1.924, 3.136, 23.441], [4.397, 1.346, 20.213], [8.422, 3.135, 21.855], [4.553, 10.045, 18.323], [9.339, 10.357, 17.977], [9.835, 8.384, 22.337], [7.174, 3.136, 23.442], [2.135, 7.446, 14.822], [3.291, 3.215, 19.71], [0.779, 8.384, 23.862], [4.586, 8.388, 22.337], [5.701, 10.138, 22.052], [4.502, 4.906, 20.227], [5.518, 4.912, 18.254], [9.398, 6.572, 18.147], [0.779, 1.386, 23.864], [8.421, 6.639, 21.855], [7.201, 4.977, 19.37], [9.513, 8.354, 20.271], [5.816, 8.511, 17.409], [3.22, 4.889, 23.813], [8.228, 6.772, 19.793], [0.45, 6.632, 22.052], [9.577, 5.006, 20.21], [3.781, 8.409, 20.251], [9.696, 1.35, 20.148], [5.813, 1.159, 18.388], [7.213, 1.232, 19.73], [0.452, 3.136, 22.051], [3.17, 10.135, 21.854], [4.95, 2.929, 18.364], [9.836, 4.884, 22.338], [1.889, 4.767, 19.97], [1.612, 10.327, 15.012], [0.35, 1.193, 18.267], [3.352, 4.636, 17.913], [8.471, 1.39, 23.813], [1.922, 10.134, 23.438], [8.445, 10.025, 19.685], [2.029, 1.765, 19.323], [1.557, 9.995, 18.448], [9.836, 1.387, 22.337], [6.028, 1.386, 23.867], [7.172, 6.637, 23.44], [8.575, 3.155, 19.616], [3.221, 8.386, 23.812], [3.231, 6.557, 19.672], [3.22, 1.388, 23.806], [7.111, 8.458, 19.254], [8.468, 4.887, 23.81], [4.586, 4.887, 22.338], [6.623, 10.424, 16.955], [8.471, 8.387, 23.813], [8.42, 10.138, 21.856], [0.539, 5.22, 18.568], [5.7, 3.137, 22.053], [3.171, 6.637, 21.855], [6.029, 8.389, 23.864], [1.194, 4.941, 16.592], [0.448, 10.135, 22.052], [4.476, 8.012, 16.001], [4.588, 1.386, 22.336], [7.174, 10.136, 23.442], [5.7, 6.638, 22.05], [6.622, 4.661, 13.651], [4.064, 6.248, 11.198], [0.239, 5.534, 14.451], [1.246, 8.524, 16.704], [3.627, 5.455, 15.439], [8.117, 6.366, 13.645], [6.286, 4.674, 16.464], [9.967, 2.419, 12.219], [8.496, 0.855, 15.624], [1.273, 9.025, 13.312], [2.806, 2.949, 15.828], [7.718, 2.838, 17.694], [9.946, 7.409, 15.731], [5.184, 9.562, 13.485], [1.683, 6.956, 18.526], [10.236, 3.268, 18.501]]}, "structure_after_r2SCAN": {"cell_angstrom": [10.5, 10.5, 29.0], "elements": "Si O Si O Si O Si Si O O O Si O Si O O O Si O O O O Si O Si O O O O Si O O O O O O Si Si Si Si Si O O O O O Si O O O O O O O O O Si O O O Si Si O O O Si O Si O O Si Si O O Hf Hf O O Hf O Hf O O O O Hf Hf O Hf O Hf O O Hf O O O O O Hf O Hf O O O O Hf O O O O Hf O O Hf O O Hf Hf O O Hf O Hf Hf O Hf O O O Hf O O O Hf O O O O O O Hf Hf O Pb Pb Ca Ca O O O Ca Ca Pb O O O Pb O O", "tags": "0101000011111101111111011001100100101110100001111000001000010100110100101212211221211221122211122111212111112212111122111222121212212212221212221111111111111111", "positions_angstrom": [[3.743, 9.258, 7.23], [8.544, 2.781, 14.598], [0.996, 9.025, 6.389], [4.088, 4.105, 10.73], [5.669, 6.847, 7.396], [3.729, 0.395, 7.444], [1.188, 6.043, 6.069], [9.689, 3.949, 5.838], [8.996, 0.467, 13.011], [4.797, 7.337, 13.114], [1.711, 1.175, 12.368], [8.718, 1.176, 9.274], [1.191, 7.534, 10.12], [0.831, 6.169, 10.977], [6.398, 7.084, 8.821], [7.024, 4.634, 9.601], [7.96, 3.987, 12.01], [9.385, 6.618, 16.119], [0.39, 4.941, 9.957], [8.944, -0.002, 10.343], [9.496, 4.982, 15.851], [6.123, 2.462, 10.744], [3.985, 4.706, 6.191], [9.098, 8.557, 12.185], [8.438, 3.711, 15.857], [5.349, 4.508, 5.265], [6.988, 3.467, 7.098], [8.749, 2.579, 10.118], [3.456, 9.73, 12.044], [10.188, 5.199, 8.503], [9.614, 4.097, 7.465], [6.825, 9.822, 11.751], [8.946, 6.193, 8.788], [3.477, 3.138, 6.429], [2.09, 5.92, 11.938], [4.702, 2.614, 8.511], [7.413, 3.425, 10.626], [8.636, 7.004, 12.31], [4.609, 2.725, 10.143], [4.295, 1.884, 7.126], [3.43, 4.439, 15.922], [2.595, 9.152, 6.081], [4.532, 5.652, 7.441], [8.241, 4.316, 5.132], [0.747, 9.041, 7.999], [3.7, 1.454, 10.598], [2.678, 0.443, 11.299], [7.622, 6.726, 11.06], [10.086, 6.25, 12.042], [8.18, 1.117, 6.094], [0.695, 7.567, 5.722], [9.844, 1.242, 8.104], [0.072, 10.287, 5.9], [0.232, 5.026, 5.252], [1.723, 10.166, 10.19], [2.716, 5.594, 5.665], [6.854, 4.629, 5.947], [5.634, 1.477, 6.314], [7.288, 1.22, 8.505], [0.934, 3.391, 13.714], [9.772, 1.103, 6.452], [8.408, 10.008, 11.855], [5.046, 8.304, 6.893], [3.22, 8.6, 8.623], [7.9, 7.138, 16.53], [7.526, 6.175, 9.56], [6.85, 6.189, 6.457], [1.717, 8.836, 9.278], [0.929, 5.877, 7.68], [10.278, 2.436, 5.654], [4.19, 7.145, 14.617], [7.044, 1.832, 7.009], [5.571, 6.854, 17.944], [3.895, 3.198, 21.363], [1.947, 1.903, 14.42], [2.646, 6.69, 22.949], [6.749, 4.945, 23.373], [0.695, 1.822, 15.985], [3.816, 10.299, 19.217], [1.5, 4.941, 23.376], [2.647, 3.192, 22.949], [5.124, 1.397, 19.738], [9.144, 3.192, 21.363], [5.237, 10.094, 17.834], [10.126, 10.279, 17.483], [10.558, 8.44, 21.845], [7.896, 3.193, 22.95], [2.633, 7.566, 14.775], [4.085, 3.266, 19.21], [1.502, 8.441, 23.37], [5.309, 8.444, 21.845], [6.424, 10.194, 21.56], [5.268, 4.97, 19.718], [6.284, 4.982, 17.701], [10.2, 6.655, 17.631], [1.502, 1.443, 23.372], [9.143, 6.696, 21.363], [7.964, 5.027, 18.823], [10.252, 8.397, 19.774], [6.488, 8.534, 17.027], [3.943, 4.946, 23.321], [8.983, 6.84, 19.271], [1.172, 6.689, 21.56], [10.302, 5.099, 19.736], [4.533, 8.458, 19.765], [10.425, 1.365, 19.656], [6.544, 1.188, 17.959], [7.932, 1.25, 19.296], [1.174, 3.193, 21.559], [3.893, 10.192, 21.362], [5.805, 3.006, 17.959], [10.559, 4.941, 21.846], [2.661, 4.797, 19.484], [1.767, 10.328, 14.831], [1.059, 1.258, 17.84], [4.131, 4.586, 17.391], [9.194, 1.446, 23.321], [2.645, 10.191, 22.946], [9.169, 10.056, 19.189], [2.88, 1.867, 18.559], [2.186, 10.0, 18.19], [10.559, 1.443, 21.845], [6.751, 1.443, 23.375], [7.895, 6.693, 22.948], [9.262, 3.22, 19.139], [3.944, 8.443, 23.32], [3.959, 6.604, 19.216], [3.943, 1.444, 23.314], [7.803, 8.514, 18.857], [9.19, 4.944, 23.318], [5.309, 4.944, 21.846], [7.38, 10.382, 16.598], [9.194, 8.443, 23.321], [9.143, 10.194, 21.364], [1.268, 5.249, 18.138], [6.423, 3.193, 21.561], [3.894, 6.693, 21.363], [6.752, 8.446, 23.372], [1.894, 4.915, 16.199], [1.17, 10.192, 21.559], [5.202, 8.025, 15.58], [5.311, 1.443, 21.844], [7.897, 10.193, 22.95], [6.422, 6.695, 21.558], [6.518, 4.829, 13.532], [4.113, 6.297, 10.975], [1.018, 5.579, 14.085], [1.423, 8.582, 16.558], [4.221, 5.512, 14.967], [7.981, 6.494, 13.67], [6.983, 4.499, 15.889], [9.69, 2.579, 12.515], [9.173, 0.673, 15.354], [1.435, 8.941, 13.229], [3.459, 2.956, 15.273], [8.453, 2.793, 17.243], [10.354, 7.426, 15.143], [5.328, 9.792, 13.303], [2.409, 6.987, 18.087], [10.949, 3.32, 18.133]]}, "run_times": ["melt and quench of 2 cells with the learned potential PET-MAD, 64 runs (160 atoms): 2,418 to 5,605 s each on 4 vCPUs (AMD EPYC, Intel Xeon).", "r²SCAN relaxation, 128 runs (160 atoms): 101 to 1,026 s each on 16 vCPUs (AMD EPYC, Intel Xeon).", "HSE06 single point, 4 runs (160 atoms): 413 to 654 s each on 16 vCPUs (AMD EPYC)."]}